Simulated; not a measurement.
{"material": "amorphous Si₅₈P₁₆Ti₁₅B₁₁ oxide", "nominal_atomic_percent": {"B": 3.64, "O": 66.94, "P": 5.29, "Si": 19.17, "Ti": 4.96}, "how_its_cells_were_made": "The learned potential PET-MAD-S 1.6 cooled 6 melts of about 99 atoms (starting temperature 4300 to 4500 K) at 120 K/ps, with its pressure corrected to DFT's, to 45% of their starting temperature, and then to 300 K in a few ps. VASP, in r²SCAN+rVV10 without spin, then relaxed each glass's atoms and volume at 0 K. Springs kept the hot anions from pairing. So fast a quench leaves more disorder than a real glass has, and the composition may really crystallise or unmix.", "cell": "Number 3 of 6. One cell's values scatter about the glass's.", "atoms_in_the_cell": {"B": 3, "O": 65, "P": 5, "Si": 19, "Ti": 5}, "structure": {"method": "A learned potential's quench, last relaxed in r²SCAN+rVV10 by our DFT code.", "cubic_cell_side_angstrom": 11.429, "positions_angstrom": {"B": [[10.32, 8.21, 6.7], [4.7, 11.14, 9.63], [10.21, 6.63, 8.66]], "O": [[5.6, 11.22, 8.6], [2.65, 3.64, 2.26], [4.13, 7.93, 10.0], [4.99, 4.0, 7.0], [8.54, 3.83, 1.58], [0.64, 10.45, 6.21], [4.32, 6.58, 2.7], [0.4, 2.49, 8.32], [7.91, 0.75, 3.58], [3.08, 9.32, 0.52], [5.97, 10.12, 3.72], [11.0, 4.13, 2.27], [9.41, 2.72, 7.66], [10.23, 11.28, 2.62], [10.32, 4.15, 11.23], [11.1, 11.29, 0.11], [2.67, 0.13, 5.48], [6.52, 5.72, 1.57], [1.21, 10.39, 2.03], [1.18, 2.0, 10.89], [2.97, 3.21, 8.64], [10.25, 2.08, 0.98], [3.58, 0.51, 9.64], [10.38, 0.46, 7.7], [1.8, 0.49, 7.78], [4.73, 1.25, 4.2], [2.87, 9.66, 7.2], [3.92, 5.76, 8.58], [6.32, 6.01, 5.99], [2.85, 2.77, 5.17], [4.03, 4.78, 0.11], [7.65, 4.44, 8.44], [10.75, 6.6, 0.52], [11.21, 5.57, 5.16], [4.39, 7.71, 5.29], [8.53, 9.6, 3.77], [11.08, 5.91, 9.43], [6.6, 0.12, 6.09], [9.86, 9.44, 7.11], [5.05, 10.29, 10.64], [6.92, 8.48, 5.56], [9.82, 11.4, 5.21], [6.92, 1.91, 7.99], [1.31, 7.59, 4.5], [3.17, 8.97, 3.16], [5.38, 7.86, 7.65], [1.35, 4.93, 11.27], [8.86, 6.7, 8.93], [10.5, 9.01, 1.34], [5.46, 8.12, 0.81], [3.91, 2.43, 11.38], [10.71, 7.28, 7.6], [1.37, 7.77, 1.68], [10.48, 8.03, 5.35], [6.77, 7.71, 3.05], [6.27, 6.43, 9.55], [10.7, 7.05, 3.14], [4.48, 1.41, 6.85], [6.22, 3.42, 0.43], [8.0, 5.18, 10.91], [2.78, 5.49, 4.56], [7.36, 3.57, 6.01], [5.26, 4.12, 4.38], [10.1, 1.6, 9.84], [5.26, 3.7, 9.61]], "P": [[10.49, 1.86, 8.35], [4.87, 3.58, 11.1], [2.08, 10.79, 6.72], [11.35, 6.91, 4.59], [10.08, 3.62, 1.27]], "Si": [[9.13, 11.11, 3.78], [11.29, 5.46, 10.96], [11.09, 1.42, 11.17], [10.51, 10.78, 6.51], [5.9, 0.8, 7.38], [4.22, 4.19, 8.38], [5.7, 7.05, 2.03], [7.69, 5.71, 9.42], [7.33, 4.6, 0.8], [4.9, 7.02, 8.93], [5.74, 7.52, 6.13], [4.45, 8.9, 11.24], [11.19, 7.59, 1.7], [7.07, 8.94, 4.02], [2.25, 9.14, 1.88], [5.98, 4.45, 5.78], [7.82, 3.16, 7.51], [3.67, 1.42, 5.43], [11.11, 10.49, 1.54]], "Ti": [[2.23, 1.63, 9.14], [3.43, 4.04, 3.98], [3.18, 7.33, 4.04], [6.29, 0.33, 4.32], [2.44, 3.66, 0.55]]}}, "density": {"method": "The volume that VASP's r²SCAN+rVV10 gave after the learned potential's quench.", "known_error": "It was 4% from the measured density (root mean square) in 45 oxide glasses and dense films.", "caution": "Some of these results are doubtful; see the notes after them.", "g_per_cm3": 2.22, "notes_on_the_results": {"caution": ["In this cell, 7.7% of the volume lies over 2.2 Å from any atom, where another cell of this glass has 1%. Such holes can put the density, the conductivity and the dielectric constants far under a dense film's."]}}, "thermal_conductivity": {"method": "Calculated by the harmonic theory of Allen and Feldman, in r²SCAN+rVV10 without spin, by our plane-wave PAW DFT code. That relaxed the cell's atoms again at its volume, to 0.003 eV/Å, and found its force constants by perturbation theory, at 500 eV and Γ. They were interpolated to 4×4×4 wavevectors, with the long-ranged forces of the Born charges. A mode's diffusivity sums its couplings to the others by the heat flux, and we gave that sum's delta function a Gaussian's standard deviation of 1.5 meV, which is four spacings of the lower half of the modes. The modes have Bose–Einstein statistics, and the structure is frozen at every temperature. Anharmonicity, the long free paths of sound waves, any electrons' heat and a film's interfaces are left out.", "known_error": "It usually reads low, and it failed its check on films. For about 55 bulk oxide glasses at room temperature, it gave a median 0.8 of the measured value, and 0.65 to 1.1 for eight in ten. About a quarter of those were measured as diffusivities, which we multiplied by our own heat capacities. For 19 oxide and nitride films the median was 0.8 too, but that range was 0.5 to 1.6, and it predicted the changes between one laboratory's films no better than assuming none. In–Zn and In–Ga–Zn oxides read 0.45 to 0.75, and no oxide of Hf or Zr could be checked. Other temperatures are nearly unchecked, and the cold values can be much lower still, as Si₃N₄'s was at 100 K.", "cautions": ["Some of these results are doubtful; see the notes after them."], "at_300_k_w_per_m_k": 0.687, "along_x_y_and_z_at_300_k_w_per_m_k": [0.658, 0.641, 0.763], "by_temperature_w_per_m_k": {"100 K": 0.361, "150 K": 0.486, "200 K": 0.574, "250 K": 0.639, "300 K": 0.687, "400 K": 0.756, "500 K": 0.8, "600 K": 0.829}, "notes_on_the_results": {"cautions": ["In this cell, some interpolated modes away from Γ are imaginary, and are left out."]}}, "dielectric_response": {"method": "Perturbation theory in r²SCAN+rVV10 by our DFT code, on a shifted 2×2×2 mesh, with the ions' part from the harmonic modes at Γ. One soft mode can dominate that part in a cell.", "known_error": "These weren't themselves checked against measurements. In 356 oxide cells both constants were a median 2% above those of a method in VASP, whose static constant erred by about 25% against measured oxides. That one was 1.6 to 1.8 times too high for five of nine films with much La or Zr, and only 0.4 to 0.6 of the four highest measured constants, those of Nb₂O₅, SrTa₂O₆, LaLuO₃ and a bismuth borate.", "electronic_dielectric_constant": 2.32, "static_dielectric_constant": 4.71, "mean_born_charges_e": {"B": 2.48, "O": -1.64, "P": 3.43, "Si": 3.33, "Ti": 3.8}}, "run_times": ["r²SCAN+rVV10 relaxation, perturbation theory with a field and Allen–Feldman sums in our DFT code (97 atoms): 450 s on 16 vCPUs (AMD EPYC)."]}